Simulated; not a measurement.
{"formula": "K4Si23", "space_group": "Pm-3n", "property": "sound speeds, the Debye temperature, and rough estimates of the thermal conductivity", "method": {"name": "Christoffel's equation for sound, starting from the crystal as relaxed in r²SCAN+rVV10", "program": "dft", "run_in": "r²SCAN+rVV10", "by_quantity": ["Debye temperature, longitudinal speed of sound, transverse speed of sound: r²SCAN+rVV10, from the elastic constants"], "in_general": "The elastic constants, from strained cells in the ground state's own method, give the speeds and the Debye temperature. Cahill's model gives the conductivity of a glass, and Slack's formula a rough one for the crystal, with no scattering calculated and the anharmonicity guessed from Poisson's ratio. In our test on 51 measured crystals, with r²SCAN's elastic constants, Slack's was typically off by a factor of 2.6, either way. The ground state's own program gives the stresses. Our own scripts fit the elastic constants to them, and apply the published formulas."}, "structure": {"cell": {"a": 10.273}, "sites": [["K", "2a", 0, 0, 0], ["K", "6c", 0.25, 0, 0.5], ["Si", "6d", 0.25, 0.5, 0], ["Si", "16i", 0.1848, 0.1848, 0.1848], ["Si", "24k", 0, 0.1184, 0.3068]], "relaxed_in": "r²SCAN+rVV10", "starting_structure": "a calculated one from the Materials Project"}, "values": {"longitudinal_sound_speed_of_a_polycrystal_in_km/s": 8.14, "shear_sound_speed_of_a_polycrystal_in_km/s": 4.95, "Debye_mean_of_the_sound_speeds_in_km/s": 5.46, "highest_sound_speed_in_any_direction_in_km/s": 8.31, "lowest_sound_speed_in_any_direction_in_km/s": 4.66, "acoustic_impedance_of_a_polycrystal_in_MRayl": 20.0, "Debye_temperature_from_the_elastic_constants_in_K": 598, "least_lattice_thermal_conductivity_at_300_K_by_Cahill's_model_in_W/(m_K)": 1.09, "lattice_thermal_conductivity_at_300_K_by_Slack's_formula_in_W/(m_K)": null}, "notes_on_the_results": {"notes": ["Sound, from the elastic constants by the DFT code's r²SCAN+rVV10: in a polycrystal 8.14 km/s lengthwise and 4.95 in shear, from a bulk modulus of 82.6 GPa, a shear modulus of 60.2 GPa and a density of 2.46 g/cm³. Its acoustic impedance is 20.0 MRayl.", "The three waves' speeds in km/s are 7.91, 5.15 and 5.15 along a. Over all directions they range from 4.66 to 8.31.", "Debye temperature: 598 K, from a mean speed of 5.46 km/s, which is over the single crystal's directions and weights the slowest waves most.", "Cahill's model gives 1.09 W/(m K) at 300 K for the conductivity that its lattice would have as a glass, which is roughly the least that it could have.", "In r²SCAN+rVV10 it is a metal, whose electrons carry and scatter heat, so Slack's estimate is left out."]}, "run_times": {"this_calculation": ["r²SCAN+rVV10 relaxation in a fixed cell for the elastic constants, 2 runs (54 atoms, 7×7×7 k-mesh, 5 steps): 4.6 to 4.7 min each on 16 vCPUs (AMD EPYC)."]}}